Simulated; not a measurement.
{"formula": "V2Rh3Pt3", "space_group": "P-6m2", "property": "plasma frequency and Fermi velocity", "method": {"name": "r²SCAN", "program": "The DFT code and BoltzTraP2 26.3.1", "known_error": "In our tests on 28 metals, its plasma frequencies missed the measured ones by 13% in the median and were mostly too high, most of all in the magnets Fe and FeSn, at 1.7 and 2.6 times the measured."}, "notes": ["BoltzTraP2 interpolated the bands from 152 irreducible k-points. The sums over the Fermi surface are at 300 K, without spin–orbit coupling. The plasma frequency is Drude's, unscreened. All electrons are taken to have one mean free path λ, which isn't calculated. Correlations that make electrons heavier are left out.", "These are the figures of the magnetic order that is given, and can change much with that order.", "The remaining notes are on the crystal's structure and ground state.", "r²SCAN can give a metal moments that are too large, or that the real one lacks, and can choose the wrong order."], "caution": "The crystal's structure or ground state is in some doubt; see the notes after the results.", "values": {"plasma_frequency_eV": 3.63, "rms_fermi_velocity_1e5_m_per_s": 2.89, "resistivity_times_mean_free_path_1e-16_ohm_m2": 11.7, "lowest_plasma_frequency_eV": 3.52, "highest_plasma_frequency_eV": 3.85, "resistivity_times_mean_free_path_along_best_axis_1e-16_ohm_m2": 9.91, "resistivity_times_mean_free_path_along_worst_axis_1e-16_ohm_m2": 12.9, "spin_polarisation_of_current_percent": 14}, "structure": {"cell": {"a": 5.464, "c": 4.342}, "sites": [["V", "1a", 0, 0, 0], ["V", "1d", "1/3", "2/3", 0.5], ["Rh", "3j", 0.4975, 0.5025, 0], ["Pt", "3k", 0.8342, 0.1658, 0.5]], "relaxed_in": "r²SCAN", "starting_structure": "a calculated one from the Open Quantum Materials Database"}, "ground_state": {"method": "r²SCAN", "program": "dft", "energy_above_hull_meV_per_atom": 18, "magnetic_order": "ferrimagnetic", "kind_of_order_is_decided_in_this_method": false}, "notes_on_the_results": {"notes": ["The plasma frequency is 3.52 eV in the ab plane and 3.85 along c, with a root mean square of 3.63.", "The resistivity times λ is 12.9 × 10⁻¹⁶ Ω m² in the ab plane and 9.91 along c, with a harmonic mean of 11.7.", "The mean plasma frequency is 2.75 eV for the majority spin and 2.38 eV for the minority spin, which add in squares. In these sums the two spins have 0.50 and 0.35 states per eV and atom, with root-mean-square velocities of 2.86 and 2.94 × 10⁵ m/s. With one relaxation time, the current's spin polarisation is 14%, in favour of the majority spin.", "The remaining notes are on the crystal's structure and ground state.", "Another structure of this formula, one from OQMD in space group Pm, lies 17 meV per atom below the crystal.", "The magnetic order is undecided, since the lowest states are too close to rank with confidence."]}, "run_times": {"this_property": ["r²SCAN single point with band energies, 3 runs (8 atoms, 972 k-points, spin-polarised): from 25 s (bands at 72 k-points) to 48 s (bands at 320 k-points) on 16 vCPUs (Intel Xeon), summing to 1.8 min.", "BoltzTraP2, band interpolation and Boltzmann transport, 2 runs (8 atoms, 18 bands): 7 s (72 irreducible k-points) and 7 s (152 irreducible k-points) on 4 vCPUs (Intel Xeon).", "Together these used 29 vCPU-minutes."]}}